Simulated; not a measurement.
{"formula": "C14H20N2S2", "space_group": "P2_1/c", "property": "spin–orbit splittings at the band edges", "method": {"name": "r²SCAN with spin–orbit coupling", "program": "dft", "known_error": "In our tests on 11 semiconductors with no atom heavier than tellurium, r²SCAN's split-off energies were typically 5% under the measured ones (in Carrier and Wei, arXiv:cond-mat/0403409), while its gaps are usually too narrow, and its spin splittings have had only one test against measurement (Sakano et al., arXiv:1205.3005)."}, "notes": ["The bands, and so the gap, were made self-consistent with spin–orbit coupling, with no atom moved.", "The crystal has an inversion, which with time reversal keeps every level twofold, so no band's spins are split.", "Coordinates of k are in the reciprocal axes of the conventional cell.", "The remaining notes are on the crystal's structure and ground state.", "In a crystal of molecules, the gap in r²SCAN+rVV10 was typically 35 to 45% narrower than by G₀W₀ in our tests."], "caution": "The crystal's structure or ground state is in some doubt; see the notes after the results.", "structure": {"cell": {"a": 7.577, "b": 9.734, "c": 10.171, "beta": 114.24}, "sites": [["C", "4e", 0.0077, 0.0521, 0.0523], ["C", "4e", 0.0292, 0.7509, 0.3189], ["C", "4e", 0.1237, 0.1667, 0.2586], ["C", "4e", 0.2655, 0.0743, 0.5125], ["C", "4e", 0.2662, 0.1892, 0.4104], ["C", "4e", 0.3843, 0.5037, 0.2714], ["C", "4e", 0.4059, 0.1008, 0.6679], ["H", "4e", 0.0738, 0.6555, 0.7838], ["H", "4e", 0.1187, 0.0631, 0.5067], ["H", "4e", 0.2357, 0.2124, 0.9488], ["H", "4e", 0.2388, 0.4995, 0.2694], ["H", "4e", 0.3018, 0.5231, 0.9754], ["H", "4e", 0.3804, 0.2043, 0.6981], ["H", "4e", 0.4117, 0.1978, 0.4122], ["H", "4e", 0.4067, 0.6083, 0.2423], ["H", "4e", 0.4451, 0.5992, 0.8233], ["H", "4e", 0.4887, 0.0142, 0.8821], ["N", "4e", 0.1418, 0.0542, 0.1845], ["S", "4e", 0.1527, 0.6891, 0.4898]], "relaxed_in": "r²SCAN+rVV10", "starting_structure": "a measured one from the Crystallography Open Database"}, "values": {"r²SCAN_gap_without_the_coupling_eV": 2.6, "r²SCAN_gap_with_the_coupling_eV": 2.6, "valence_top_at": "zone-boundary point k = (0.5, 0, 0)", "conduction_bottom_at": "Γ", "valence_spin_splitting_meV": 0, "valence_spin_splitting_coefficient_α_eV_Å": 0, "conduction_spin_splitting_meV": 0, "conduction_spin_splitting_coefficient_α_eV_Å": 0}, "ground_state": {"method": "r²SCAN+rVV10", "program": "dft", "energy_above_hull_meV_per_atom": 125, "magnetic_order": "none"}, "notes_on_the_results": {"notes": ["Without the coupling, neither edge is a threefold level that lies clear of the other bands, so no split-off energy is given.", "The remaining notes are on the crystal's structure and ground state.", "Its volume ends 9% smaller and its cell's a ends 6% shorter than in the measured structure from which it began. The calculation leaves out thermal and zero-point expansion."]}, "run_times": {"this_property": ["r²SCAN single point, 2 runs (76 atoms): 12 s (20 k-points) and 24 s (60 k-points) on 16 vCPUs (Intel Xeon).", "r²SCAN single point with band energies, 2 runs (76 atoms, 20 k-points): 21 s (bands at 21 k-points) and 26 s (bands at 50 k-points) on 16 vCPUs (Intel Xeon).", "r²SCAN+SOC single point with band energies (76 atoms, 20 k-points, with a search for the band edges over many further k-points): 43 s on 16 vCPUs (Intel Xeon).", "Together these used 34 vCPU-minutes."]}}